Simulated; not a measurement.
{"formula": "C20H20F4N8O10", "space_group": "P-1", "property": "band gap", "method": {"name": "HSE06, without phonons or spin–orbit coupling, but for the values that name the coupling", "program": "dft", "known_error": "In our tests on crystals of molecules or rare-gas atoms, HSE06's gap was 2 to 4.6 eV narrower than our G₀W₀'s and 3.8 narrower than one measured band gap, though 0.3 above one edge of absorption."}, "notes": ["Coordinates of k are in the reciprocal axes of the conventional cell."], "values": {"band_gap_eV": 4.3, "gap_type": "direct", "valence_top_at": "zone-boundary point k = (0.5, 0, −0.5)", "conduction_bottom_at": "zone-boundary point k = (0.5, 0, −0.5)", "least_direct_gap_eV": 4.3, "band_gap_with_spin_orbit_eV": 4.3}, "structure": {"cell": {"a": 6.844, "b": 8.408, "c": 10.114, "alpha": 97.88, "beta": 97.92, "gamma": 99.06}, "sites": [["C", "2i", 0.0228, 0.1481, 0.0877], ["C", "2i", 0.1276, 0.7347, 0.4935], ["C", "2i", 0.1398, 0.9951, 0.9121], ["C", "2i", 0.2039, 0.645, 0.2663], ["C", "2i", 0.2895, 0.3222, 0.7094], ["C", "2i", 0.2911, 0.9299, 0.373], ["C", "2i", 0.291, 0.8125, 0.268], ["C", "2i", 0.3276, 0.5451, 0.8916], ["C", "2i", 0.4178, 0.6496, 0.8192], ["C", "2i", 0.4525, 0.5963, 0.6852], ["H", "2i", 0.0265, 0.7366, 0.8852], ["H", "2i", 0.0669, 0.4997, 0.3899], ["H", "2i", 0.1569, 0.1448, 0.1598], ["H", "2i", 0.1742, 0.999, 0.8106], ["H", "2i", 0.1977, 0.3029, 0.8923], ["H", "2i", 0.2091, 0.9825, 0.5595], ["H", "2i", 0.2752, 0.9885, 0.9806], ["H", "2i", 0.2976, 0.5807, 0.9931], ["H", "2i", 0.3524, 0.0577, 0.375], ["H", "2i", 0.4022, 0.3871, 0.5422], ["O", "2i", 0.0553, 0.701, 0.5934], ["O", "2i", 0.0744, 0.1455, 0.9546], ["O", "2i", 0.1936, 0.5329, 0.1725], ["O", "2i", 0.2293, 0.1781, 0.6592], ["O", "2i", 0.4638, 0.315, 0.3861], ["N", "2i", 0.1305, 0.6183, 0.3844], ["N", "2i", 0.2111, 0.8902, 0.4829], ["N", "2i", 0.2686, 0.3841, 0.8376], ["N", "2i", 0.3804, 0.4328, 0.6386], ["F", "2i", 0.373, 0.8458, 0.16], ["F", "2i", 0.4774, 0.8083, 0.869]], "relaxed_in": "r²SCAN+rVV10", "starting_structure": "a measured one from the Crystallography Open Database"}, "ground_state": {"method": "r²SCAN+rVV10", "program": "dft", "energy_above_hull_meV_per_atom": 218, "band_gap_eV": 3.33, "magnetic_order": "none"}, "notes_on_the_results": {"notes": ["The valence bands are as high at Γ, to within 0.01 eV.", "Spin–orbit coupling doesn't change the gap in r²SCAN on this structure, and so is taken not to change HSE06's.", "The remaining notes are on the crystal's structure and ground state.", "Its volume ends 5% smaller than in the measured structure from which it began. The calculation leaves out thermal and zero-point expansion."]}, "run_times": {"this_property": ["HSE06 single point with band energies (62 atoms, 12 k-points, bands at 6 k-points): 22 s on 16 vCPUs (AMD EPYC).", "r²SCAN single point, 2 runs (62 atoms): 7 s (20 k-points) and 33 s (72 k-points) on 16 vCPUs.", "r²SCAN single point with band energies, 3 runs (62 atoms, 20 k-points): from 13 s (bands at 38 k-points) to 22 s (bands at 75 k-points) on 16 vCPUs, summing to 49 s.", "r²SCAN+SOC single point with band energies (62 atoms, 20 k-points, with a search for the band edges over many further k-points): 27 s on 16 vCPUs (AMD EPYC).", "Together these used 37 vCPU-minutes.", "Of these, the runs added for a study of the band edges with spin–orbit coupling (methods run: r²SCAN, r²SCAN+SOC) used 31 vCPU-minutes.", "A calculation may also rest on runs that weren't added for it."]}}